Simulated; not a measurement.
{"formula": "Sr2CaYTe4", "space_group": "P2/m", "property": "relaxed structure and formation energy", "method": {"name": "r²SCAN+rVV10", "program": "dft"}, "notes": ["A learned potential took the relaxation's first steps, and DFT finished it. No distortion of lower symmetry was looked for, except any that an order of spins or orbitals brings, so the crystal may be unstable against one.", "The values with spin–orbit coupling rest on a further run, with no atom moved. All the others leave it out.", "The hull is built from a list of measured and predicted phases of these elements, in the same method. Most of those were relaxed by a learned potential and then loosely by DFT, which in a few left the potential's cell as it was.", "In our tests the cohesive energies of 22 transition metals missed by 0.4 eV per atom on average, and a compound carries its elements' errors in proportion.", "The states at the Fermi level are averaged over about 0.1 eV.", "A label such as Sr1 counts that element's sites, in the structure's order.", "Our list of phases has no other structure of this formula, so none was compared."], "values": {"formation_energy_eV_per_atom": -1.869, "energy_above_hull_meV_per_atom": 28, "cohesive_energy_eV_per_atom": 4.43, "band_gap_eV": 0.0, "states_at_fermi_level_per_eV_per_atom": 0.29, "unenhanced_sommerfeld_coefficient_mJ_per_K2_per_mol_of_atoms": 0.68, "density_g_per_cm3": 5.1, "volume_Å3_per_atom": 33.16, "magnetic_order": "none", "formation_energy_with_spin_orbit_eV_per_atom": -1.86, "band_gap_with_spin_orbit_eV": 0.0, "states_at_fermi_level_with_spin_orbit_per_eV_per_atom": 0.29, "dimensions_of_bonding": 3, "is_polar": false, "nearest_neighbours_Å": {"Y–Te": 3.12, "Ca–Te": 3.16, "Sr–Te": 3.27}, "neighbours": {"Sr1": "6 Te (4 at 3.30 and 2 at 3.31 Å) [SrTe₆ octahedron, angles 87 to 93°]", "Sr2": "6 Te at 3.27 Å [SrTe₆ octahedron, angles 87 to 93°]", "Ca": "6 Te at 3.16 Å [CaTe₆ octahedron]", "Y": "6 Te (2 at 3.12 and 4 at 3.13 Å) [YTe₆ octahedron]", "Te1": "1 Y at 3.12 Å, 2 Ca at 3.16 Å and 3 Sr (2 at 3.27 and 1 at 3.31 Å)", "Te2": "2 Y at 3.13 Å, 1 Ca at 3.16 Å and 3 Sr (1 at 3.27 and 2 at 3.30 Å)"}, "lowest_mixture_of_other_formulas": [{"formula": "SrTe", "space_group": "Fm-3m", "share_of_atoms": 0.5, "formation_energy_eV_per_atom": -2.04, "structure_is_from": "the Materials Project"}, {"formula": "CaTe", "space_group": "Fm-3m", "share_of_atoms": 0.25, "formation_energy_eV_per_atom": -1.927, "structure_is_from": "the Materials Project"}, {"formula": "YTe", "space_group": "P6_3/mmc", "share_of_atoms": 0.25, "formation_energy_eV_per_atom": -1.578, "structure_is_by_analogy": true}], "energy_above_that_mixture_meV_per_atom": 28}, "structure": {"cell": {"a": 7.858, "b": 4.521, "c": 7.907, "beta": 109.23}, "sites": [["Sr", "1a", 0, 0, 0], ["Sr", "1e", 0.5, 0.5, 0], ["Ca", "1f", 0, 0.5, 0.5], ["Y", "1g", 0.5, 0, 0.5], ["Te", "2m", 0.2484, 0, 0.7341], ["Te", "2n", 0.2589, 0.5, 0.2674]], "relaxed_in": "r²SCAN+rVV10", "before_relaxation": {"source": "a calculated one from the Alexandria database", "space_group": "P2/m", "cell": {"a": 7.92, "b": 4.554, "c": 7.967, "beta": 109.21}, "sites": [["Sr", "1a", 0, 0, 0], ["Sr", "1e", 0.5, 0.5, 0], ["Ca", "1f", 0, 0.5, 0.5], ["Y", "1g", 0.5, 0, 0.5], ["Te", "2m", 0.2487, 0, 0.7337], ["Te", "2n", 0.2595, 0.5, 0.268]]}}, "notes_on_the_results": {"notes": ["Through its 6 Te, Sr1 shares edges with 6 Sr, 4 Ca and 2 Y, and corners with 6 Y. Through its 6 Te, Sr2 shares edges with 6 Sr, 2 Ca and 4 Y, and corners with 6 Ca. Through its 6 Te, Ca shares edges with 6 Sr, 2 Ca and 4 Y, and corners with 6 Sr. Through its 6 Te, Y shares edges with 6 Sr, 4 Ca and 2 Y, and corners with 6 Sr.", "The formation energy is relative to fcc Sr (ferromagnetic in r²SCAN+rVV10, unlike the real metal; the moments lower that metal by about 8 meV per Sr atom), fcc Ca, hcp Y (ferromagnetic in r²SCAN+rVV10, unlike the real metal; the moments lower that metal by about 40 meV per Y atom) and trigonal Te.", "The YTe in the mixture lies 35 meV per atom below a measured form, which is in space group Fm-3m (COD 9008769).", "No lower state came from starting with parallel or opposed spins. The first, coarse run had moments, which died in the relaxation."], "on_the_method": {"known_error": "On compounds with a large volume per atom in our tests, it missed measured formation enthalpies by 0.06 eV per atom and volumes by 1.7% on average. Its competing phases and elements may have used any of our builds. Put on one zero, their energies agreed within 0.13 meV per atom in nine of ten, but about one magnetic run in fifty ended in another state."}}, "run_times": {"relaxation_and_ground_state": ["The learned potential PET-MAD, first guess at the structure, which DFT may not use (8 atoms): 9 s on 4 vCPUs (Intel Xeon).", "r²SCAN+rVV10 single point, 6 runs (8 atoms): from 12 s (120 k-points, light settings) to 14 s (140 k-points, light settings) on 4 vCPUs (AMD EPYC), summing to 78 s.", "r²SCAN+rVV10 single point, 8 runs: from 7 s (8 atoms, 120 k-points, spin-polarised, light settings) to 14 s (16 atoms, 70 k-points, spin-polarised, light settings) on 16 vCPUs (AMD EPYC), summing to 86 s.", "r²SCAN+rVV10 relaxation, 2 runs (8 atoms, 128 k-points, spin-polarised, 5 steps): 20 to 21 s each on 16 vCPUs (AMD EPYC).", "r²SCAN+rVV10 single point with band energies (8 atoms, 168 k-points, bands at 249 k-points): 15 s on 16 vCPUs (AMD EPYC).", "r²SCAN+rVV10 single point with density of states (8 atoms, 80 k-points, 640-point k-mesh for the density of states): 11 s on 16 vCPUs (AMD EPYC).", "r²SCAN+rVV10+SOC single point with density of states (8 atoms, 80 k-points, 640-point k-mesh for the density of states): 34 s on 16 vCPUs (AMD EPYC).", "Together these used 56 vCPU-minutes."]}}